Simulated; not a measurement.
{"formula": "LiYSn", "space_group": "Pnma", "property": "band gap", "method": {"name": "HSE06, without phonons or spin–orbit coupling", "program": "dft", "known_error": "In our tests HSE06 closed several narrow gaps, of up to 0.3 eV, and an optical one of 0.75 eV. A zero can also be false where the real crystal has a lower symmetry."}, "structure": {"cell": {"a": 7.403, "b": 4.639, "c": 8.113}, "sites": [["Li", "4c", 0.1807, 0.25, 0.079], ["Y", "4c", 0.0036, 0.25, 0.7206], ["Sn", "4c", 0.2665, 0.25, 0.4106]], "relaxed_in": "r²SCAN", "starting_structure": "a calculated one from the Alexandria database"}, "values": {"band_gap_eV": 0.0, "band_gap_with_spin_orbit_eV": null}, "ground_state": {"method": "r²SCAN", "program": "dft", "energy_above_hull_meV_per_atom": 0, "band_gap_eV": 0.0, "band_gap_with_spin_orbit_eV": 0.0, "magnetic_order": "none"}, "notes_on_the_results": {"notes": ["HSE06 with spin–orbit coupling wasn't run, since so plain a metal would have no gap with it either."]}, "run_times": {"this_property": ["HSE06 single point with band energies (12 atoms, 54 k-points, bands at 7 k-points): 23 s on 16 vCPUs (Intel Xeon)."]}}